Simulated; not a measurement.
{"formula": "CaAl2S4", "space_group": "Cccm", "property": "spin–orbit splittings at the band edges", "method": {"name": "r²SCAN with spin–orbit coupling", "program": "dft", "known_error": "In our tests on 11 semiconductors with no atom heavier than tellurium, r²SCAN's split-off energies were typically 5% under the measured ones (in Carrier and Wei, arXiv:cond-mat/0403409), while its gaps are usually too narrow, and its spin splittings have had only one test against measurement (Sakano et al., arXiv:1205.3005)."}, "notes": ["The bands, and so the gap, were made self-consistent with spin–orbit coupling, with no atom moved.", "The crystal has an inversion, which with time reversal keeps every level twofold, so no band's spins are split.", "Coordinates of k are in the reciprocal axes of the conventional cell.", "The remaining notes are on the crystal's structure and ground state.", "The gap in r²SCAN is typically 20 to 30% too narrow, by our tests."], "caution": "The crystal's structure or ground state is in some doubt; see the notes after the results.", "structure": {"cell": {"a": 5.938, "b": 10.189, "c": 10.188}, "sites": [["Ca", "4a", 0, 0, 0.25], ["Al", "8l", 0.0012, 0.2631, 0], ["S", "8k", 0.25, 0.25, 0.1674], ["S", "8l", 0.23, 0.9163, 0]], "relaxed_in": "r²SCAN", "starting_structure": "a calculated one from the Alexandria database"}, "values": {"r²SCAN_gap_without_the_coupling_eV": 4.11, "r²SCAN_gap_with_the_coupling_eV": 4.11, "valence_top_at": "near k = (0, 0, 0.46)", "conduction_bottom_at": "Γ", "valence_spin_splitting_meV": 0, "valence_spin_splitting_coefficient_α_eV_Å": 0, "conduction_spin_splitting_meV": 0, "conduction_spin_splitting_coefficient_α_eV_Å": 0}, "measured": ["Measured on CaAl2S4 (Fddd): band gap 4.83 eV (single crystal, 13 K, optical absorption).", "Measured on CaAl2S4 (Fddd): band gap 4.63 eV (single crystal, 300 K, optical energy gap)."], "ground_state": {"method": "r²SCAN", "program": "dft", "energy_above_hull_meV_per_atom": 14, "magnetic_order": "none"}, "notes_on_the_results": {"notes": ["Without the coupling, neither edge is a threefold level that lies clear of the other bands, so no split-off energy is given.", "The remaining notes are on the crystal's structure and ground state.", "The crystal lies 14 meV per atom above another structure of this formula, one from the Materials Project in space group Fddd."]}, "run_times": {"this_property": ["r²SCAN+SOC single point with band energies (14 atoms, 32 k-points, with a search for the band edges over many further k-points): 11 s on 16 vCPUs (AMD EPYC)."]}}